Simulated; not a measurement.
{"formula": "Er3Al5O12", "space_group": "Ia-3d", "property": "sound speeds, the Debye temperature, and rough estimates of the thermal conductivity", "method": {"name": "Christoffel's equation for sound, starting from the crystal as relaxed in BLYP", "program": "dft", "run_in": "BLYP", "by_quantity": ["Debye temperature, longitudinal speed of sound, transverse speed of sound: BLYP, from the elastic constants"], "in_general": "The elastic constants, from strained cells in the ground state's own method, give the speeds and the Debye temperature. Cahill's model gives the conductivity of a glass, and Slack's formula a rough one for the crystal, with no scattering calculated and the anharmonicity guessed from Poisson's ratio. In our test on 51 measured crystals, with r²SCAN's elastic constants, Slack's was typically off by a factor of 2.6, either way. The ground state's own program gives the stresses. Our own scripts fit the elastic constants to them, and apply the published formulas.", "caveats": ["Our PAW files hold the 4f electrons of Er in the core, as those of a trivalent ion, so its 4f moments and levels are left out unless a method treats that shell by name."]}, "structure": {"cell": {"a": 12.14}, "sites": [["Er", "24c", 0.125, 0, 0.25], ["Al", "16a", 0, 0, 0], ["Al", "24d", 0.375, 0, 0.25], ["O", "96h", 0.0298, 0.0504, 0.6496]], "relaxed_in": "BLYP", "starting_structure": "a measured one from the Crystallography Open Database"}, "values": {"longitudinal_sound_speed_of_a_polycrystal_in_km/s": 7.04, "shear_sound_speed_of_a_polycrystal_in_km/s": 4.12, "Debye_mean_of_the_sound_speeds_in_km/s": 4.56, "highest_sound_speed_in_any_direction_in_km/s": 7.1, "lowest_sound_speed_in_any_direction_in_km/s": 4.0, "acoustic_impedance_of_a_polycrystal_in_MRayl": 43.3, "Debye_temperature_from_the_elastic_constants_in_K": 608, "least_lattice_thermal_conductivity_at_300_K_by_Cahill's_model_in_W/(m_K)": 1.35, "lattice_thermal_conductivity_at_300_K_by_Slack's_formula_in_W/(m_K)": 5.7}, "notes_on_the_results": {"notes": ["Sound, from the elastic constants by the DFT code's BLYP: in a polycrystal 7.04 km/s lengthwise and 4.12 in shear, from a bulk modulus of 166 GPa, a shear modulus of 104 GPa and a density of 6.15 g/cm³. Its acoustic impedance is 43.3 MRayl.", "The three waves' speeds in km/s are 6.95, 4.19 and 4.19 along a. Over all directions they range from 4.00 to 7.10.", "Debye temperature: 608 K, from a mean speed of 4.56 km/s, which is over the single crystal's directions and weights the slowest waves most.", "Cahill's model gives 1.35 W/(m K) at 300 K for the conductivity that its lattice would have as a glass, which is roughly the least that it could have.", "Slack's formula gives 5.7 W/(m K) at 300 K, for 80 atoms in the primitive cell and a Grüneisen parameter of 1.45, which is only guessed from Poisson's ratio, 0.24. No scattering of phonons was calculated."]}, "run_times": {"this_calculation": ["BLYP relaxation in a fixed cell for the elastic constants, 2 runs (80 atoms, 3×3×3 k-mesh, 6 steps): 71 s to 2.2 min each on 16 vCPUs."]}}